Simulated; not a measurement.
{"formula": "Rb3Mn2Br2Cl5", "space_group": "I4/mmm", "property": "magnetic ground state among collinear orders", "method": {"name": "r²SCAN+U+rVV10 (U = 1.7 eV on Mn)", "program": "dft", "known_error": "On oxides and halides with a U in our tests, it told rightly whether a magnet has a net moment or is an antiferromagnet in 158 of 184, missed measured ordered moments by 0.3 μB on average, and gave an order to 10 of 11 that really have none. Its competing phases and elements may have used any of our builds. Put on one zero, their energies agreed within 0.13 meV per atom in nine of ten, but about one magnetic run in fifty ended in another state."}, "notes": ["The moments are spins alone, and a site's is that within a sphere whose radius is about 0.4 of its atom's shortest bond.", "In our tests on five chlorides and bromides, the gap in r²SCAN with a U was up to 1.5 eV too narrow."], "caution": "Some of these results are doubtful; see the notes after them.", "values": {"magnetic_order": "antiferromagnetic", "kind_of_order_is_decided_in_this_method": true, "net_moment_μB_per_formula_unit": 0.0, "site_moments_μB": {"Mn": [4.46, -4.46]}, "list_of_orders": [{"order": "the ground state's order (spins opposed in all of the Mn–Mn pairs at 5.04 Å, all at 5.11 Å and half at 9.01 Å)", "energy_meV_per_magnetic_atom": -35}, {"order": "spins opposed in all of the Mn–Mn pairs at 5.04 Å, none at 5.11 Å and half at 9.01 Å", "energy_meV_per_magnetic_atom": -30}, {"order": "spins opposed in half of the Mn–Mn pairs at 5.04 Å, all at 5.11 Å and half at 9.01 Å", "energy_meV_per_magnetic_atom": -23}, {"order": "spins opposed in half of the Mn–Mn pairs at 5.04 Å, none at 5.11 Å and half at 9.01 Å", "energy_meV_per_magnetic_atom": -16.4}, {"order": "parallel spins", "energy_meV_per_magnetic_atom": 0}]}, "structure": {"cell": {"a": 5.044, "c": 26.771}, "sites": [["Rb", "2a", 0, 0, 0], ["Rb", "4e", 0, 0, 0.1779], ["Mn", "4e", 0, 0, 0.4046], ["Br", "4e", 0, 0, 0.3052], ["Cl", "2b", 0, 0, 0.5], ["Cl", "8g", 0, 0.5, 0.0921]], "relaxed_in": "r²SCAN+U+rVV10 (U = 1.7 eV on Mn)", "starting_structure": "a calculated one from the Alexandria database"}, "ground_state": {"method": "r²SCAN+U+rVV10", "program": "dft", "energy_above_hull_meV_per_atom": 0}, "notes_on_the_results": {"notes": ["By their coarse meshes of k-points, the list's energies can be several meV off.", "Spins are opposed in all of the Mn–Mn pairs at 5.04 Å and in all at 5.11 Å. The pairs that Cl bridges at over 140° are Mn–Cl–Mn at 5.04 Å (176°) and 5.11 Å (180°), all opposed.", "This is the lowest state found from eight collinear starts. The list's distances and energies, per Mn, are from rougher runs with fewer k-points, on the structure relaxed from parallel spins. With the full k-points, and relaxed only where that promised a gain, this state lies 35 meV per Mn below parallel spins. Relaxing this order promised next to no gain, so its structure is the one to which the parallel start relaxed. The list leaves out further states, from −8.2 up."]}}